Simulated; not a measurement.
{"material": "amorphous Ca₀.₈Ge₀.₂O₁.₂ on SiGe", "family": "amorphous insulators on silicon, germanium and other cubic channels", "design": {"channel": "SiGe", "host": "Ca", "guest": "Ge", "share": 0.2, "nitrogen": 0}, "what": "one periodic stack of amorphous Ca₀.₈Ge₀.₂O₁.₂ and SiGe(001), with two interfaces", "formula": "Ca48Ge56O88Si44", "method": "A stack is periodic, with two abrupt interfaces on SiGe(001), and has no native oxide, interlayer, hydrogen or fixed charge. The insulator has just enough extra anions to take the electrons of the faces' cut bonds. The channel is an unstrained, ordered cell of eight atoms, and not a random alloy. The insulator was melted and quenched between the faces by the learned potential PET-MAD, with every mass set to 25 u, under restraints that keep the channel whole, its back bonds free of anions, the anions apart and the film unpolarised. Then r²SCAN relaxed it for up to about eight steps at one k-point, with the channel's inner planes held, and lined up the two sides by the potentials at their atoms. The insulator's edges are medians over 6 cells of the glass alone, which PET-MAD quenched and r²SCAN relaxed. They are from PBE0 with 1/ε∞ of exact exchange, in one snapshot of PET-MAD's zero-point and 300 K vibrations. The channel's edges are HSE06's at r²SCAN's lattice, with the valence edge raised as spin–orbit coupling raises r²SCAN's. The code is our DFT code, but for the channel's lattice and spin–orbit shift and the glass's ε∞, which are VASP's.", "check_against_measurements": {"summary": "This method failed its check, against internal photoemission from one group on 12 channels and photoemission from seven groups on silicon. Between channels, a change in the insulator's conduction edge over the channel's valence edge was 0.68 eV off (root mean square), where 0.5 was allowed and predicting no change gives 0.70. A change of insulator was 0.69 eV off for electrons, against 0.64, and 0.87 for holes, against 0.92. Without silica, both were about twice as far off as predicting no change. Against internal photoemission, the conduction edges of insulators other than silica lay 0.5 eV too low on silicon, on average, and 0.5 eV too high on germanium. Barriers for holes were 0.7 eV too high on average, and Al₂O₃'s and HfO₂'s on silicon 0.9 to 2.3 eV too high. Nine of the alloy channels weren't compared, SiGe among them. The channel's gap, which the barrier for electrons subtracts, is unchecked, as are the density, the permittivity and the bonds.", "properties": {}}, "caveats": ["The potential feels no long-range field, and it sets where the ions near the interface end up, and so the interface's dipole. Melting eight pairs again in r²SCAN moved their mean barriers by up to 0.7 eV, and the standard errors leave that out.", "A stack has a gap if r²SCAN gives it over 0.3 eV at its one k-point. The others are averaged in, and the mean is unsound if they are the majority.", "By our own rule, a cell is partly crystallised if its cations' strongest Bragg peak is over half a perfect crystal's. Glassy ones have 0.15 to 0.4 of it, and some lie between.", "The hybrid's gaps of these glasses can miss those of real films by about 2 eV either way. Silica's is 9.9 eV against a measured 8.9 (Afanas'ev and Stesmans, 2000)."], "this_stack": {"electron_barrier_ev": 1.062, "hole_barrier_ev": 3.378, "r2scan_gap_at_one_k_point_ev": 0.713}, "mean_of_all_stacks": {"electron_barrier_ev": 1.367, "hole_barrier_ev": 3.074, "percent_with_a_gap": 90.0}, "partly_crystallised": false, "strongest_bragg_peak_of_the_cations": 0.346, "mean_atom_of_the_channel_faces": {"bonds_to_insulator_anions": 2.062, "bonds_to_insulator_cations": 0.062, "bonds_along_the_face": 0.0, "share_with_under_four_bonds": 0.0}, "largest_force_left_ev_angstrom": 0.04, "quench_ps": 14.4, "structure_from_learned_potential": {"lattice_angstrom": [[11.106, 0.0, 0.0], [0.0, 11.106, 0.0], [0.0, 0.0, 34.199]], "sites_fractional": [["Si", 0.9819, 0.9855, 0.4111], ["Ge", 0.2796, 0.2671, 0.4075], ["Si", 0.0395, 0.526, 0.4093], ["Ge", 0.2548, 0.7395, 0.4057], ["Si", 0.5528, 0.006, 0.4275], ["Ge", 0.7435, 0.2407, 0.4009], ["Si", 0.4991, 0.4826, 0.404], ["Ge", 0.7746, 0.7728, 0.404], ["Si", 0.1278, 0.3766, 0.3676], ["Ge", 0.3974, 0.1125, 0.3697], ["Si", 0.1244, 0.8811, 0.3698], ["Ge", 0.3886, 0.623, 0.3636], ["Si", 0.6279, 0.3787, 0.3623], ["Ge", 0.8857, 0.1181, 0.3641], ["Si", 0.6152, 0.8861, 0.3697], ["Ge", 0.8971, 0.6303, 0.3669], ["Si", 0.007, 0.252, 0.3257], ["Ge", 0.2502, 0.0065, 0.3276], ["Si", 0.0113, 0.7565, 0.3253], ["Ge", 0.2491, 0.5016, 0.3249], ["Si", 0.5025, 0.249, 0.3248], ["Ge", 0.7444, 0.9998, 0.3255], ["Si", 0.5081, 0.7551, 0.3257], ["Ge", 0.7572, 0.5089, 0.3257], ["Si", 0.1223, 0.125, 0.2842], ["Ge", 0.3778, 0.375, 0.2842], ["Si", 0.1223, 0.625, 0.2842], ["Ge", 0.3778, 0.875, 0.2842], ["Si", 0.6223, 0.125, 0.2842], ["Ge", 0.8778, 0.375, 0.2842], ["Si", 0.6223, 0.625, 0.2842], ["Ge", 0.8778, 0.875, 0.2842], ["Si", 0.0027, 0.0, 0.2436], ["Ge", 0.2472, 0.25, 0.2436], ["Si", 0.0027, 0.5, 0.2436], ["Ge", 0.2472, 0.75, 0.2436], ["Si", 0.5027, 0.0, 0.2436], ["Ge", 0.7472, 0.25, 0.2436], ["Si", 0.5027, 0.5, 0.2436], ["Ge", 0.7472, 0.75, 0.2436], ["Si", 0.1223, 0.375, 0.203], ["Ge", 0.3778, 0.125, 0.203], ["Si", 0.1223, 0.875, 0.203], ["Ge", 0.3778, 0.625, 0.203], ["Si", 0.6223, 0.375, 0.203], ["Ge", 0.8778, 0.125, 0.203], ["Si", 0.6223, 0.875, 0.203], ["Ge", 0.8778, 0.625, 0.203], ["Si", 0.0027, 0.25, 0.1624], ["Ge", 0.2472, 0.0, 0.1624], ["Si", 0.0027, 0.75, 0.1624], ["Ge", 0.2472, 0.5, 0.1624], ["Si", 0.5027, 0.25, 0.1624], ["Ge", 0.7472, 0.0, 0.1624], ["Si", 0.5027, 0.75, 0.1624], ["Ge", 0.7472, 0.5, 0.1624], ["Si", 0.1223, 0.125, 0.1218], ["Ge", 0.3778, 0.375, 0.1218], ["Si", 0.1223, 0.625, 0.1218], ["Ge", 0.3778, 0.875, 0.1218], ["Si", 0.6223, 0.125, 0.1218], ["Ge", 0.8778, 0.375, 0.1218], ["Si", 0.6223, 0.625, 0.1218], ["Ge", 0.8778, 0.875, 0.1218], ["Si", 0.0019, 0.002, 0.0824], ["Ge", 0.2536, 0.2478, 0.0803], ["Si", 0.0036, 0.503, 0.0794], ["Ge", 0.2463, 0.7514, 0.0797], ["Si", 0.5043, 0.9999, 0.0795], ["Ge", 0.749, 0.2489, 0.0803], ["Si", 0.5021, 0.504, 0.0824], ["Ge", 0.7491, 0.7462, 0.0812], ["Si", 0.1391, 0.3869, 0.0408], ["Ge", 0.3849, 0.1254, 0.0371], ["Si", 0.1142, 0.878, 0.0408], ["Ge", 0.3958, 0.6414, 0.0409], ["Si", 0.6205, 0.3799, 0.0427], ["Ge", 0.8901, 0.1309, 0.0404], ["Si", 0.6295, 0.8731, 0.0403], ["Ge", 0.8767, 0.6272, 0.0379], ["Si", 0.0316, 0.2503, 0.003], ["Ge", 0.224, 0.0193, 0.9998], ["Si", 0.9835, 0.7684, 0.9982], ["Ge", 0.2946, 0.4986, 0.9996], ["Si", 0.4969, 0.2731, 0.9996], ["Ge", 0.7777, 0.9795, 0.0021], ["Si", 0.5288, 0.7455, 0.9957], ["Ge", 0.7231, 0.5173, 0.9987], ["O", 0.7535, 0.4511, 0.9536], ["Ge", 0.552, 0.479, 0.6409], ["Ca", 0.3446, 0.7232, 0.6428], ["Ca", 0.845, 0.7976, 0.4991], ["Ca", 0.8136, 0.2795, 0.5316], ["O", 0.0426, 0.7574, 0.5111], ["O", 0.0037, 0.5176, 0.5877], ["Ca", 0.5523, 0.7385, 0.475], ["O", 0.9242, 0.1406, 0.9059], ["Ca", 0.9939, 0.2999, 0.6071], ["O", 0.6768, 0.0319, 0.8761], ["O", 0.1333, 0.6963, 0.6482], ["Ge", 0.5237, 0.978, 0.6331], ["Ca", 0.6394, 0.9764, 0.5368], ["O", 0.8149, 0.7649, 0.7199], ["O", 0.0536, 0.6948, 0.9652], ["Ge", 0.0761, 0.952, 0.8428], ["O", 0.9452, 0.29, 0.8087], ["Ca", 0.8586, 0.9571, 0.9112], ["O", 0.3429, 0.5302, 0.7454], ["Ca", 0.3643, 0.3426, 0.9174], ["O", 0.1263, 0.1491, 0.9859], ["Ca", 0.183, 0.5888, 0.7061], ["O", 0.608, 0.0629, 0.5995], ["Ca", 0.6388, 0.6746, 0.7978], ["O", 0.3917, 0.3699, 0.9861], ["O", 0.1281, 0.5259, 0.8122], ["O", 0.1709, 0.34, 0.9056], ["O", 0.0091, 0.2458, 0.7252], ["O", 0.8727, 0.7065, 0.7964], ["Ca", 0.2405, 0.7934, 0.5121], ["Ca", 0.0184, 0.5581, 0.5191], ["Ge", 0.0212, 0.5901, 0.6328], ["O", 0.7247, 0.0338, 0.9572], ["O", 0.6979, 0.2736, 0.7195], ["O", 0.6387, 0.1833, 0.5137], ["O", 0.1989, 0.9688, 0.5495], ["O", 0.4136, 0.3815, 0.5394], ["Ca", 0.456, 0.6448, 0.9124], ["O", 0.8111, 0.2837, 0.4467], ["Ca", 0.6817, 0.6904, 0.6753], ["O", 0.5065, 0.3311, 0.6306], ["O", 0.6687, 0.7683, 0.53], ["O", 0.9633, 0.326, 0.9704], ["Ca", 0.3224, 0.5243, 0.8125], ["O", 0.7461, 0.6962, 0.4483], ["O", 0.3661, 0.9959, 0.6161], ["Ca", 0.7902, 0.5267, 0.5825], ["Ge", 0.4158, 0.673, 0.7423], ["O", 0.5682, 0.6568, 0.7314], ["Ca", 0.3163, 0.5318, 0.464], ["O", 0.8939, 0.1833, 0.6592], ["O", 0.419, 0.7102, 0.7926], ["Ge", 0.3424, 0.52, 0.5472], ["Ca", 0.0282, 0.0213, 0.5198], ["Ca", 0.5435, 0.2529, 0.5691], ["O", 0.0466, 0.8638, 0.8844], ["O", 0.8885, 0.8701, 0.9798], ["O", 0.9394, 0.0052, 0.8234], ["O", 0.4349, 0.8864, 0.5444], ["O", 0.6279, 0.9339, 0.4612], ["Ca", 0.0728, 0.4871, 0.941], ["O", 0.6608, 0.8669, 0.81], ["O", 0.6729, 0.4806, 0.6746], ["Ge", 0.9065, 0.6656, 0.7479], ["O", 0.1692, 0.0791, 0.8464], ["O", 0.3704, 0.1558, 0.9002], ["Ca", 0.8303, 0.9126, 0.7764], ["O", 0.385, 0.142, 0.5432], ["O", 0.875, 0.8915, 0.426], ["Ca", 0.0605, 0.139, 0.783], ["O", 0.3259, 0.574, 0.5946], ["Ge", 0.3455, 0.0023, 0.5622], ["Ca", 0.2929, 0.4004, 0.6388], ["Ca", 0.0393, 0.6793, 0.8396], ["O", 0.4054, 0.637, 0.5188], ["Ca", 0.3524, 0.1859, 0.8357], ["Ca", 0.3463, 0.8532, 0.8308], ["Ca", 0.459, 0.2072, 0.4812], ["O", 0.1922, 0.2579, 0.6072], ["O", 0.837, 0.9901, 0.5206], ["O", 0.4245, 0.0426, 0.4446], ["Ca", 0.7637, 0.4929, 0.4599], ["O", 0.0542, 0.4668, 0.6649], ["O", 0.2455, 0.0786, 0.7432], ["Ca", 0.6887, 0.207, 0.6476], ["Ge", 0.6202, 0.0073, 0.8284], ["Ca", 0.2466, 0.124, 0.654], ["Ca", 0.974, 0.8276, 0.6761], ["Ca", 0.5287, 0.7208, 0.5693], ["Ca", 0.1529, 0.1377, 0.9139], ["O", 0.3169, 0.7244, 0.8778], ["Ca", 0.0581, 0.4044, 0.7658], ["O", 0.0178, 0.2334, 0.5263], ["O", 0.5369, 0.8195, 0.6344], ["O", 0.0109, 0.0646, 0.4498], ["O", 0.5484, 0.0512, 0.6773], ["O", 0.7824, 0.3221, 0.5958], ["Ca", 0.7872, 0.2408, 0.9457], ["O", 0.5638, 0.2274, 0.961], ["Ge", 0.9827, 0.1164, 0.6963], ["O", 0.1573, 0.6086, 0.4212], ["O", 0.2188, 0.289, 0.7846], ["O", 0.3259, 0.7484, 0.4518], ["O", 0.6981, 0.1099, 0.796], ["Ca", 0.5197, 0.0526, 0.9261], ["O", 0.1475, 0.8582, 0.8074], ["O", 0.948, 0.0067, 0.7326], ["Ca", 0.766, 0.3212, 0.7791], ["O", 0.0854, 0.0162, 0.6718], ["O", 0.3177, 0.7592, 0.7123], ["Ca", 0.0603, 0.385, 0.855], ["O", 0.3973, 0.3841, 0.4204], ["O", 0.8912, 0.5087, 0.7425], ["O", 0.6157, 0.6332, 0.9806], ["O", 0.208, 0.4891, 0.5205], ["Ge", 0.2978, 0.2297, 0.7432], ["O", 0.6064, 0.5835, 0.865], ["O", 0.9756, 0.5428, 0.8858], ["O", 0.4289, 0.5445, 0.667], ["O", 0.605, 0.5707, 0.6037], ["Ca", 0.8313, 0.1709, 0.8501], ["O", 0.9828, 0.4796, 0.45], ["Ca", 0.8575, 0.385, 0.6907], ["Ca", 0.0282, 0.2731, 0.4605], ["O", 0.2372, 0.2635, 0.4582], ["O", 0.6125, 0.4584, 0.7936], ["Ca", 0.1756, 0.8928, 0.7407], ["O", 0.8236, 0.4822, 0.5202], ["O", 0.4645, 0.0208, 0.8251], ["O", 0.2834, 0.5534, 0.9506], ["O", 0.448, 0.249, 0.7579], ["Ge", 0.5875, 0.4351, 0.8442], ["Ca", 0.2192, 0.2723, 0.5407], ["Ca", 0.7844, 0.5248, 0.8952], ["O", 0.8826, 0.6657, 0.642], ["O", 0.71, 0.3504, 0.8627], ["O", 0.4374, 0.3939, 0.8543], ["O", 0.05, 0.7182, 0.7313], ["Ca", 0.5833, 0.119, 0.7382], ["O", 0.6297, 0.1363, 0.4218], ["O", 0.4695, 0.8016, 0.9571], ["Ca", 0.777, 0.0795, 0.4681], ["Ca", 0.2022, 0.784, 0.928], ["Ca", 0.5329, 0.4255, 0.7282], ["O", 0.2391, 0.9671, 0.9521], ["O", 0.5458, 0.5412, 0.4444], ["O", 0.2814, 0.2886, 0.6958]]}, "structure_after_r2scan": {"lattice_angstrom": [[11.106, 0.0, 0.0], [0.0, 11.106, 0.0], [0.0, 0.0, 34.199]], "sites_fractional": [["Si", 0.9775, 0.9743, 0.4092], ["Ge", 0.2764, 0.2564, 0.4046], ["Si", 0.0339, 0.5142, 0.4067], ["Ge", 0.2495, 0.7274, 0.4048], ["Si", 0.5466, 0.9865, 0.4263], ["Ge", 0.7337, 0.2257, 0.4011], ["Si", 0.4924, 0.4737, 0.4025], ["Ge", 0.7723, 0.7598, 0.4028], ["Si", 0.1248, 0.3669, 0.3659], ["Ge", 0.3994, 0.1037, 0.368], ["Si", 0.125, 0.8742, 0.3695], ["Ge", 0.3861, 0.6178, 0.3626], ["Si", 0.6244, 0.3689, 0.3621], ["Ge", 0.8814, 0.1114, 0.3637], ["Si", 0.6153, 0.873, 0.3698], ["Ge", 0.8955, 0.6234, 0.3651], ["Si", 0.0015, 0.2471, 0.3248], ["Ge", 0.2484, 0.0045, 0.3267], ["Si", 0.0093, 0.7536, 0.3247], ["Ge", 0.2457, 0.4969, 0.3242], ["Si", 0.4957, 0.2443, 0.3239], ["Ge", 0.7398, 0.9935, 0.3252], ["Si", 0.5047, 0.7515, 0.3249], ["Ge", 0.7528, 0.5026, 0.3255], ["Si", 0.1223, 0.125, 0.2842], ["Ge", 0.3778, 0.375, 0.2842], ["Si", 0.1223, 0.625, 0.2842], ["Ge", 0.3778, 0.875, 0.2842], ["Si", 0.6223, 0.125, 0.2842], ["Ge", 0.8778, 0.375, 0.2842], ["Si", 0.6223, 0.625, 0.2842], ["Ge", 0.8778, 0.875, 0.2842], ["Si", 0.0027, 0.0, 0.2436], ["Ge", 0.2472, 0.25, 0.2436], ["Si", 0.0027, 0.5, 0.2436], ["Ge", 0.2472, 0.75, 0.2436], ["Si", 0.5027, 0.0, 0.2436], ["Ge", 0.7472, 0.25, 0.2436], ["Si", 0.5027, 0.5, 0.2436], ["Ge", 0.7472, 0.75, 0.2436], ["Si", 0.1223, 0.375, 0.203], ["Ge", 0.3778, 0.125, 0.203], ["Si", 0.1223, 0.875, 0.203], ["Ge", 0.3778, 0.625, 0.203], ["Si", 0.6223, 0.375, 0.203], ["Ge", 0.8778, 0.125, 0.203], ["Si", 0.6223, 0.875, 0.203], ["Ge", 0.8778, 0.625, 0.203], ["Si", 0.0027, 0.25, 0.1624], ["Ge", 0.2472, 0.0, 0.1624], ["Si", 0.0027, 0.75, 0.1624], ["Ge", 0.2472, 0.5, 0.1624], ["Si", 0.5027, 0.25, 0.1624], ["Ge", 0.7472, 0.0, 0.1624], ["Si", 0.5027, 0.75, 0.1624], ["Ge", 0.7472, 0.5, 0.1624], ["Si", 0.1223, 0.125, 0.1218], ["Ge", 0.3778, 0.375, 0.1218], ["Si", 0.1223, 0.625, 0.1218], ["Ge", 0.3778, 0.875, 0.1218], ["Si", 0.6223, 0.125, 0.1218], ["Ge", 0.8778, 0.375, 0.1218], ["Si", 0.6223, 0.625, 0.1218], ["Ge", 0.8778, 0.875, 0.1218], ["Si", 0.0007, 0.0014, 0.0823], ["Ge", 0.252, 0.2482, 0.0806], ["Si", 0.0021, 0.5022, 0.0799], ["Ge", 0.2454, 0.7515, 0.0798], ["Si", 0.5019, 0.0004, 0.08], ["Ge", 0.7466, 0.2499, 0.0806], ["Si", 0.4997, 0.5047, 0.082], ["Ge", 0.7488, 0.7447, 0.082], ["Si", 0.1331, 0.3832, 0.0409], ["Ge", 0.3796, 0.1228, 0.0372], ["Si", 0.11, 0.8736, 0.0405], ["Ge", 0.3899, 0.6388, 0.0393], ["Si", 0.6141, 0.3758, 0.0422], ["Ge", 0.8841, 0.1285, 0.0407], ["Si", 0.6256, 0.8699, 0.042], ["Ge", 0.8713, 0.6216, 0.0383], ["Si", 0.025, 0.2463, 0.0033], ["Ge", 0.2181, 0.0167, 0.0003], ["Si", 0.9747, 0.7638, 0.9991], ["Ge", 0.2853, 0.493, 0.9992], ["Si", 0.4876, 0.27, 0.9991], ["Ge", 0.7706, 0.9747, 0.0036], ["Si", 0.5291, 0.7445, 0.9962], ["Ge", 0.7162, 0.5122, 0.9987], ["O", 0.7432, 0.442, 0.9536], ["Ge", 0.5313, 0.4579, 0.6386], ["Ca", 0.3166, 0.6985, 0.642], ["Ca", 0.8336, 0.7795, 0.4988], ["Ca", 0.7977, 0.2632, 0.5267], ["O", 0.03, 0.7362, 0.5094], ["O", 0.9709, 0.506, 0.5858], ["Ca", 0.5437, 0.7214, 0.4737], ["O", 0.898, 0.1336, 0.9058], ["Ca", 0.9637, 0.2942, 0.6084], ["O", 0.6465, 0.0132, 0.8765], ["O", 0.1011, 0.6769, 0.6472], ["Ge", 0.5018, 0.959, 0.6324], ["Ca", 0.628, 0.9598, 0.535], ["O", 0.7791, 0.7492, 0.7201], ["O", 0.0399, 0.6894, 0.965], ["Ge", 0.0473, 0.9405, 0.8436], ["O", 0.9133, 0.2739, 0.8089], ["Ca", 0.8337, 0.948, 0.9128], ["O", 0.3056, 0.5074, 0.7399], ["Ca", 0.3425, 0.3367, 0.9168], ["O", 0.1192, 0.1449, 0.9858], ["Ca", 0.1402, 0.5708, 0.7041], ["O", 0.5884, 0.0408, 0.5985], ["Ca", 0.5978, 0.66, 0.7958], ["O", 0.3828, 0.366, 0.9848], ["O", 0.095, 0.5086, 0.8121], ["O", 0.1493, 0.3341, 0.9038], ["O", 0.9827, 0.2294, 0.7254], ["O", 0.8412, 0.6937, 0.7966], ["Ca", 0.2257, 0.7756, 0.5108], ["Ca", 0.0032, 0.5385, 0.5173], ["Ge", 0.9843, 0.5775, 0.6312], ["O", 0.7108, 0.0265, 0.9593], ["O", 0.6673, 0.2606, 0.7211], ["O", 0.6223, 0.1616, 0.5126], ["O", 0.1835, 0.9473, 0.5493], ["O", 0.3966, 0.3654, 0.5409], ["Ca", 0.4343, 0.6491, 0.9147], ["O", 0.8013, 0.2668, 0.4472], ["Ca", 0.6496, 0.6738, 0.6745], ["O", 0.4863, 0.3086, 0.6298], ["O", 0.6564, 0.7465, 0.5299], ["O", 0.9572, 0.3183, 0.9695], ["Ca", 0.2869, 0.478, 0.8052], ["O", 0.7409, 0.6824, 0.4467], ["O", 0.3457, 0.9829, 0.6154], ["Ca", 0.7612, 0.5129, 0.5766], ["Ge", 0.3779, 0.6508, 0.7403], ["O", 0.5311, 0.6405, 0.7297], ["Ca", 0.3045, 0.5161, 0.4629], ["O", 0.8645, 0.1705, 0.6595], ["O", 0.3784, 0.6829, 0.7909], ["Ge", 0.3237, 0.503, 0.547], ["Ca", 0.0172, 0.0086, 0.5181], ["Ca", 0.5316, 0.2366, 0.567], ["O", 0.0175, 0.8549, 0.8856], ["O", 0.8799, 0.8656, 0.9805], ["O", 0.91, 0.9913, 0.8239], ["O", 0.423, 0.8739, 0.5437], ["O", 0.6242, 0.9151, 0.4603], ["Ca", 0.054, 0.4839, 0.9404], ["O", 0.6239, 0.8507, 0.8093], ["O", 0.6502, 0.4644, 0.6726], ["Ge", 0.8719, 0.652, 0.7482], ["O", 0.138, 0.0692, 0.847], ["O", 0.3456, 0.1481, 0.901], ["Ca", 0.7975, 0.8985, 0.7776], ["O", 0.3645, 0.1269, 0.5425], ["O", 0.8695, 0.8813, 0.4239], ["Ca", 0.0298, 0.1235, 0.7832], ["O", 0.2967, 0.5533, 0.5942], ["Ge", 0.3294, 0.9863, 0.5614], ["Ca", 0.2771, 0.3754, 0.6372], ["Ca", 0.0082, 0.665, 0.839], ["O", 0.3879, 0.6211, 0.5193], ["Ca", 0.3225, 0.1696, 0.8372], ["Ca", 0.3195, 0.836, 0.8288], ["Ca", 0.4404, 0.18, 0.4799], ["O", 0.1609, 0.2436, 0.6055], ["O", 0.8269, 0.9725, 0.5193], ["O", 0.418, 0.0143, 0.445], ["Ca", 0.7566, 0.4783, 0.4554], ["O", 0.0069, 0.4514, 0.6632], ["O", 0.2098, 0.061, 0.7458], ["Ca", 0.6632, 0.1859, 0.6457], ["Ge", 0.5879, 0.9912, 0.8291], ["Ca", 0.2087, 0.1024, 0.6496], ["Ca", 0.9379, 0.8134, 0.6759], ["Ca", 0.5106, 0.7072, 0.5685], ["Ca", 0.1325, 0.133, 0.915], ["O", 0.3006, 0.7392, 0.8821], ["Ca", 0.0198, 0.3878, 0.7668], ["O", 0.0037, 0.2176, 0.5218], ["O", 0.5094, 0.8001, 0.6338], ["O", 0.0057, 0.0497, 0.4487], ["O", 0.5332, 0.0303, 0.6765], ["O", 0.753, 0.3045, 0.5913], ["Ca", 0.7754, 0.2297, 0.9507], ["O", 0.5506, 0.2199, 0.9602], ["Ge", 0.9513, 0.101, 0.6967], ["O", 0.1509, 0.597, 0.4194], ["O", 0.1914, 0.2809, 0.7821], ["O", 0.3173, 0.7316, 0.4516], ["O", 0.6676, 0.0928, 0.7968], ["Ca", 0.4886, 0.0376, 0.9296], ["O", 0.1162, 0.8446, 0.8082], ["O", 0.911, 0.992, 0.7325], ["Ca", 0.7283, 0.3071, 0.782], ["O", 0.0517, 0.999, 0.6722], ["O", 0.2809, 0.7385, 0.7104], ["Ca", 0.0247, 0.3706, 0.8565], ["O", 0.386, 0.3793, 0.4172], ["O", 0.8582, 0.4953, 0.7431], ["O", 0.6148, 0.6323, 0.9802], ["O", 0.1928, 0.4697, 0.5185], ["Ge", 0.265, 0.2104, 0.7412], ["O", 0.5708, 0.5673, 0.8653], ["O", 0.9451, 0.532, 0.8855], ["O", 0.408, 0.5218, 0.6647], ["O", 0.5775, 0.548, 0.6003], ["Ca", 0.7986, 0.1549, 0.851], ["O", 0.975, 0.4651, 0.4469], ["Ca", 0.8252, 0.3674, 0.6923], ["Ca", 0.0219, 0.2582, 0.457], ["O", 0.2326, 0.2497, 0.4554], ["O", 0.5713, 0.448, 0.7915], ["Ca", 0.1431, 0.8742, 0.7408], ["O", 0.8083, 0.4655, 0.5161], ["O", 0.433, 0.0074, 0.8243], ["O", 0.2683, 0.5439, 0.9499], ["O", 0.4164, 0.2324, 0.7535], ["Ge", 0.5529, 0.4233, 0.8424], ["Ca", 0.2001, 0.2587, 0.54], ["Ca", 0.7538, 0.5097, 0.8943], ["O", 0.8494, 0.6586, 0.6401], ["O", 0.6816, 0.3403, 0.8565], ["O", 0.4065, 0.3722, 0.8516], ["O", 0.0148, 0.704, 0.7307], ["Ca", 0.5559, 0.1026, 0.7378], ["O", 0.6213, 0.1199, 0.4217], ["O", 0.4742, 0.8066, 0.9577], ["Ca", 0.7717, 0.0574, 0.4654], ["Ca", 0.176, 0.7913, 0.9281], ["Ca", 0.5047, 0.4077, 0.7253], ["O", 0.2375, 0.9668, 0.9523], ["O", 0.5388, 0.5277, 0.4437], ["O", 0.247, 0.2582, 0.6924]]}, "definitions": "The barrier for holes is the channel's valence edge less the insulator's, and that for electrons is the insulator's conduction edge less the channel's. By our own rule, the glass's valence edge passes over one filled level for every 20 anions, which in oxides usually puts it 0.2 to 0.7 eV under the highest, and with nitrogen can put it further. Its conduction edge passes over up to as many empty levels that are spread over fewer than ten atoms.", "run_times": ["r²SCAN and HSE06 on the channel's crystal in our DFT code (8 atoms): 40 s on 16 vCPUs (AMD EPYC).", "melt, quench and vibrations of the glass with PET-MAD, 6 runs (110 atoms): 808 to 2,620 s each on 4 vCPUs (AMD EPYC, Intel Xeon).", "r²SCAN relaxation of the glass in our DFT code, 6 runs (110 atoms): 103 to 399 s each on 16 vCPUs (AMD EPYC).", "levels of the glass in our DFT code, once with HSE06 and twice with dielectric-dependent PBE0, 6 runs (110 atoms): 391 to 839 s each on 16 vCPUs (AMD EPYC, Intel Xeon).", "melt and quench of the insulator on the channel with PET-MAD, 10 runs (236 atoms): 780 to 1,781 s each on 16 vCPUs (AMD EPYC, Intel Xeon).", "r²SCAN relaxation of the stack in our DFT code, 10 runs (236 atoms): 218 to 435 s each on 16 vCPUs (AMD EPYC, Intel Xeon)."]}